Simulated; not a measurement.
{"formula": "BaSrPd4Ge2", "space_group": "P-6m2", "property": "orbital make-up of the electronic states", "method": {"name": "r²SCAN, with Löwdin's projections of the states", "program": "our DFT code", "known_error": "In our tests on 61 crystals, our DFT code and VASP agreed within 0.05 eV on a centre and 1 point on a share nine times in ten, but another choice of orbitals often changes a share by 10 to 60% of itself, and typically moves a centre by 0.1 eV, or by 0.3 for an early metal's d and 0.7 for a metal's p."}, "notes": ["Our DFT code projects the states on free atoms' orbitals, made orthogonal by Löwdin's method, and our own script averages over energy, so counts and shares are approximate.", "A shell's centre is the mean energy of the middle 80% of its filled states, over all its element's atoms, and its marks are the means around their 10% and 90% points. Its count includes its share of the bonds, so a formally empty shell has one too.", "Energies are from the Fermi level, and states are counted down to −12 eV, or −17 for Ba 5p, Ge 4s and Ge 4p. A shell may have gaps between its marks, so its centre is a mean and needn't be a level. Weight in a distant band can pull a mark far out, and the centre too.", "Densities of states are of both spins, and are converged to about 5%, except beside narrow peaks and in dips. Those at the Fermi level are averaged over about 0.1 eV, so beside a steep edge they take in its tail.", "The rest of the states lies in shells that aren't named, such as most elements' outer s, or in no orbital, as between the atoms. Most metals' empty p shells aren't projected on, so their neighbours' counts and shares take in part of that weight.", "The empty d shells of Ba and Sr are projected on for the shares, and not for the counts.", "The d shells of Ba and Sr are wide enough to take in part of the neighbours' states, so their weight at the Fermi level can be too high.", "These states are calculated without spin–orbit coupling, which would split Ba 5p."], "structure": {"cell": {"a": 4.391, "c": 10.84}, "sites": [["Ba", "1a", 0, 0, 0], ["Sr", "1d", "1/3", "2/3", 0.5], ["Pd", "2g", 0, 0, 0.3043], ["Pd", "2h", "1/3", "2/3", 0.2121], ["Ge", "2i", "2/3", "1/3", 0.2583]], "relaxed_in": "r²SCAN", "starting_structure": "a calculated one from the Open Quantum Materials Database"}, "values": {"filled_shells": {"Ba 5p": {"electrons_per_atom": 6.0, "centre_eV": -13.89, "lower_mark_eV": -14.1, "upper_mark_eV": -13.6}, "Pd 4d": {"electrons_per_atom": 9.4, "centre_eV": -3.2, "lower_mark_eV": -4.9, "upper_mark_eV": -1.9}, "Ge 4s": {"electrons_per_atom": 1.5, "centre_eV": -8.93, "lower_mark_eV": -9.8, "upper_mark_eV": -3.1}, "Ge 4p": {"electrons_per_atom": 3.2, "centre_eV": -3.05, "lower_mark_eV": -5.4, "upper_mark_eV": -0.4}}, "states_at_the_fermi_level_per_eV_per_atom": 0.51, "mean_states_per_eV_per_atom_in_ranges_from_the_fermi_level": {"−1.5 to 0 eV": 0.4, "−0.3 to 0 eV": 0.53, "0 to 0.3 eV": 0.54, "0 to 1.5 eV": 0.51}, "shares_at_the_fermi_level_percent": {"Ge 4p": 35, "Pd 4d": 29, "Ba 5d": 11, "Sr 4d": 8, "Ge 4s": 2, "the rest": 16}, "states_at_the_fermi_level_per_eV_per_atom_of_its_element": {"Ba 5d": 0.46, "Sr 4d": 0.32, "Pd 4d": 0.29, "Ge 4s": 0.039, "Ge 4p": 0.7}}, "ground_state": {"method": "r²SCAN", "program": "our DFT code", "energy_above_hull_meV_per_atom": 60, "magnetic_order": "none"}, "notes_on_the_results": {"notes": ["Within 1.5 eV of the Fermi level the density of states, per eV and atom and averaged over about 0.1 eV, is highest (0.73) at +1.35 eV. Within 1.5 eV of the Fermi level it is lowest (0.31) at −1.25 eV."]}, "run_times": {"this_property": ["Our DFT code, r²SCAN single point with density of states, 2 runs (8 atoms, 324 k-points, 1,734-point k-mesh for the density of states): 79 to 80 s each on 4 vCPUs (AMD EPYC).", "Of these, the runs added for the analysis of the shells (methods run: r²SCAN) used 5.3 vCPU-minutes.", "Of these, the runs added for the analysis of the Fermi level (methods run: r²SCAN) used 5.3 vCPU-minutes.", "A calculation may also rest on runs that weren't added for it."]}}